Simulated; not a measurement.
{"formula": "HfZr2IrAu2Al3", "space_group": "Amm2", "property": "Mössbauer parameters", "of": {"nucleus": "193Ir"}, "method": {"name": "r²SCAN", "program": "dft", "known_error": "These runs use's own PAW data, which differ from the ground state's."}, "notes": ["Spin–orbit coupling is left out, which can move the gradients at and beside Hf, Ir and Au. In our tests it moved some heavy elements' by next to nothing, and Bi's in Bi₂Se₃ by over half."], "values": {"sites": {"Ir": {"isomer_shift_mm_per_s": 1.38, "quadrupole_splitting_mm_per_s": -2.06, "Vzz_1e21_V_per_m2": -13.3, "asymmetry": 0.06, "Vzz_axis": "along a"}}}, "structure": {"cell": {"a": 4.117, "b": 11.634, "c": 6.768}, "sites": [["Hf", "2a", 0, 0, 0], ["Zr", "4d", 0, 0.2045, 0.3894], ["Ir", "2a", 0, 0, 0.5978], ["Au", "4e", 0.5, 0.1648, 0.093], ["Al", "2b", 0.5, 0, 0.3549], ["Al", "4e", 0.5, 0.1205, 0.7135]], "relaxed_in": "r²SCAN", "starting_structure": "a calculated one from the Open Quantum Materials Database"}, "ground_state": {"method": "r²SCAN", "program": "dft", "energy_above_hull_meV_per_atom": 0, "magnetic_order": "none"}, "notes_on_the_results": {"notes": ["The parameters are for atoms at rest. Velocities are for the γ ray of 73 keV. The splitting has the sign of eQVzz, for the ground level's tabulated quadrupole moment Q of +751 mb (Stone, IAEA, INDC(NDS)-0833, 2021).", "By Löwdin's projections in the DFT code, Ir's d orbitals hold 8.07 electrons, and dxy + dx²−y² − (dxz + dyz)/2 − dz² is −0.04, with z along the axis of Vzz. These counts move charge from anions to cations, so they compare only between sites with like neighbours, and to about 0.03 electron. A positive imbalance makes Vzz more positive, but uneven p orbitals, which aren't counted, often outweigh it.", "The isomer shift is against Ir metal, from the density at the nucleus by a straight line that is fitted to the measured shifts of 7 sites. So few sites make the known error itself unsure, and five of them are complex ions, which we calculated in salts of our own choice."]}, "run_times": {"this_property": ["r²SCAN single point with electric field gradients (9 atoms, 2,448 k-points): 2.3 min on 4 vCPUs (Intel Xeon).", "r²SCAN single point with electric field gradients on a coarser k-mesh as a check (9 atoms, 1,152 k-points): 2.0 min on 4 vCPUs (Intel Xeon).", "r²SCAN single point (9 atoms, 540 k-points): 59 s on 4 vCPUs (AMD EPYC).", "Together these used 21 vCPU-minutes."]}}